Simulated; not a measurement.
{"formula": "Ti2AlC", "space_group": "R3m", "property": "electric field gradients and quadrupole couplings", "method": {"name": "r²SCAN", "program": "dft", "known_error": "In our tests on 74 crystals, 83 quadrupole couplings of various elements lay typically 10% from the measured ones, and within 25% four times in five, though small ones can be far off."}, "notes": ["The gradients are for atoms at rest. Vzz is the tensor's principal value of largest size. A coupling is the size of eQVzz/h, for the isotope's tabulated quadrupole moment Q (Stone, IAEA, INDC(NDS)-0833, 2021). A site's number counts its element's sites in the structure's order."], "caution": "Some of these results are doubtful; see the notes after them.", "structure": {"cell": {"a": 3.049, "c": 20.66}, "sites": [["Ti", "3a", 0, 0, 0], ["Ti", "3a", 0, 0, 0.2224], ["Al", "3a", 0, 0, 0.4446], ["C", "3a", 0, 0, 0.6119]], "relaxed_in": "r²SCAN", "starting_structure": "a calculated one from the Alexandria database"}, "values": {"sites": {"Ti1": {"Vzz_1e21_V_per_m2": 2.68, "asymmetry": 0.0, "isotope": "49Ti", "quadrupole_coupling_size_MHz": 16.0, "highest_NQR_line_MHz": 3.43}, "Ti2": {"Vzz_1e21_V_per_m2": 1.87, "asymmetry": 0.0, "isotope": "49Ti", "quadrupole_coupling_size_MHz": 11.1, "highest_NQR_line_MHz": 2.39}, "Al": {"Vzz_1e21_V_per_m2": -4.2, "asymmetry": 0.0, "Vzz_axis": "along c", "isotope": "27Al", "quadrupole_coupling_size_MHz": 14.9, "highest_NQR_line_MHz": 4.47}, "C": {"Vzz_1e21_V_per_m2": 0.47, "asymmetry": 0.0}}}, "ground_state": {"method": "r²SCAN", "program": "dft", "energy_above_hull_meV_per_atom": 27, "magnetic_order": "none"}, "notes_on_the_results": {"notes": ["By Löwdin's projections, Al's p orbital along the axis of Vzz holds 1.04 electrons, and the two across it 0.69 each on average. These counts move charge from anions to cations, so they compare only between sites with like neighbours, and to about 0.03 electron. In our tests such counts followed large changes of a gradient, but not always those of about 10%.", "At Ti1, Ti2 and C, a coarser mesh of k-points may change the gradient by up to a quarter, or by 0.04 × 10²¹ V/m² where it is small.", "The remaining notes are on the crystal's structure and ground state.", "The crystal lies 27 meV per atom above another structure of this formula, one from the Materials Project in space group P6_3/mmc."]}, "run_times": {"this_property": ["r²SCAN single point with electric field gradients (4 atoms, 21,168 k-points): 18 s on 16 vCPUs (AMD EPYC).", "r²SCAN single point with electric field gradients (4 atoms, 7,744 k-points): 23 s on 4 vCPUs (AMD EPYC).", "r²SCAN single point (4 atoms, 4,624 k-points): 27 s on 4 vCPUs (AMD EPYC).", "Together these used 8.1 vCPU-minutes."]}}